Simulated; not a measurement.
{"material": "amorphous SiO₂/largely crystalline HfO₂ with an oxide layer of 75% Al and 25% Ag", "family": "dipole layers between amorphous silica and largely crystalline hafnia", "design": {"dopant": "Al", "codopant": "Ag", "share": 25}, "added_cations_1e14_per_cm2": {"Ag": 1.81, "Al": 5.44}, "method": "Learned potentials made this structure. NEP89 quenched the two films, and PET-MAD relaxed them, and then, with every mass set to 25 u, melted the middle of the stack at 5000 K, held it at 3200 K for 4.5 ps, cooled it to 1400 K in 9 ps and then to 100 K, and relaxed it. r²SCAN at 500 eV (PAW, Γ point, dipole correction) then relaxed it for up to 12 steps, towards 0.12 eV/Å. Atoms tagged 0 stayed where the potentials put them, and those tagged 2 moved as one body. The undoped stacks' and crystalline oxides' values were calculated beforehand in the DFT code, with the same PAW files. A threshold shift is the vacuum step of a blank, which is the same stack with a layer of HfO₂, less this stack's.", "check_against_measurements": "This method missed its check: for six elements, differences between mean shifts were 0.32 V off, where 0.25 was allowed and predicting no change gives 0.44. That supports a large change's direction, and not its size. The other quantities are unchecked. No measured shift was compared for Ag. Measured with Al alone, in other stacks: +40 mV for each 10¹⁴/cm² (Suarez-Segovia et al., IEEE Electron Device Letters), and +0.12 V for 0.56 nm of its oxide (Zheng et al., IEEE Transactions on Electron Devices, 2022).", "limits": "There is no silicon channel, gate metal or fixed charge, and the layer was put at the interface by hand. The potentials have no explicit long-range electrostatics. PET-MAD's energies favour large dipoles more than r²SCAN's do, so it probably exaggerates differences between layers. The slab's free faces can set its gap. The melt's height is fixed by an assumed volume for each oxide, which the added thickness mostly repeats.", "note": "This is one small glass. Its step scatters from glass to glass by 0.6 to 1.2 V, depending on the layer, so only the mean of many is a prediction. A state's shares are as the DFT code divides it among the atoms, and another division would give other shares.", "zero_of_the_shifts": "The blank only adds HfO₂ to HfO₂, which should shift nothing, yet its vacuum step lies 0.26 ± 0.05 V from that of the stack with no layer, for an unknown cause. So the zero of these shifts is unsure by about that much, and those from the blank were mostly more negative than the measured ones.", "threshold_shift_of_all_cells_V": {"mean": -0.353, "standard_error": 0.078, "cells": 125, "mean_from_the_stack_with_no_layer": -0.095}, "r2SCAN": {"vacuum_step_hafnia_less_silica_eV": -2.286, "slab_gap_eV": 2.602, "highest_filled_state_shares": {"Si": 0.01, "O": 0.39, "Hf": 0.0, "Al": 0.01, "Ag": 0.58}, "lowest_empty_state_shares": {"Si": 0.0, "O": 0.42, "Hf": 0.58, "Al": 0.0, "Ag": 0.0}, "threshold_shift_V": 0.746, "largest_force_left_eV_per_angstrom": 0.104, "dopants": {"Ag": {"effective_coordination_number": 2.68, "oxygen_bond_angstrom": 2.236, "share_of_its_oxygens_on_Si": 0.43, "share_of_its_oxygens_on_Hf": 0.57}, "Al": {"effective_coordination_number": 3.92, "oxygen_bond_angstrom": 1.77, "share_of_its_oxygens_on_Si": 0.33, "share_of_its_oxygens_on_Hf": 0.67}}, "Si_O_Si_bridges": 41, "oxygens_on_one_Si": 14, "O_O_bonds": 0}, "structure_from_the_learned_potentials": {"cell_angstrom": [10.5, 10.5, 29.0], "elements": "Si O Si O O O O Si Si Si O Si Si O O O O O Si O O O Si Si O O Si O O Si Si O Si O O O O O Si O O Si O O O O O Si Si O O O O Si Si O O O O O O Si Si O O O O Si O Si O O O Hf Hf O Hf Hf O Hf Hf O O O O O O O O O Hf Hf Hf O O O O O O O Hf Hf Hf Hf O O O O Hf O O O Hf O O Hf O O O O O Hf O O O O O Hf O O O O Hf O Hf Hf Hf Hf O O O O O Hf Al Ag Al O O O O O Al Al O Al O O O Al O Ag", "tags": "111110010000110110011101010101100001001110000101001011000001110010111011222111211211211111222111121211121212111112122212112122121112111112111221111111111111111111", "positions_angstrom": [[7.597, 5.404, 9.839], [7.363, 5.135, 13.436], [4.076, 3.187, 11.334], [3.388, 0.572, 13.959], [7.402, 0.118, 10.24], [4.228, 0.771, 6.148], [3.615, 0.023, 8.503], [0.23, 5.35, 9.856], [8.544, 1.323, 6.264], [1.654, 8.799, 6.769], [7.317, 7.693, 6.246], [6.32, 3.353, 6.301], [6.053, 5.121, 12.467], [4.842, 2.459, 10.079], [10.498, 6.438, 8.69], [6.773, 5.961, 11.185], [9.154, 5.238, 10.32], [3.289, 8.769, 6.6], [4.272, 9.977, 7.118], [3.351, 9.542, 15.975], [10.446, 0.715, 16.57], [8.634, 8.957, 12.255], [1.027, 1.058, 5.98], [5.808, 3.396, 9.178], [3.034, 5.487, 8.165], [5.707, 0.236, 15.112], [7.544, 6.204, 6.888], [1.102, 8.839, 11.017], [8.376, 9.32, 8.129], [7.149, 0.729, 14.499], [9.427, 10.02, 16.313], [3.107, 3.1, 7.275], [0.102, 6.146, 7.11], [7.594, 2.522, 5.716], [7.888, 10.376, 5.849], [8.367, 10.312, 15.139], [9.104, 5.886, 6.581], [1.35, 9.315, 8.31], [2.179, 1.401, 13.186], [9.861, 0.15, 10.054], [3.052, 2.26, 12.117], [2.081, 4.222, 7.81], [1.308, 1.248, 7.585], [0.946, 4.78, 6.802], [2.177, 1.953, 5.202], [3.318, 4.498, 10.776], [8.712, 1.345, 7.909], [4.115, 0.349, 15.409], [7.343, 9.203, 6.849], [6.665, 4.953, 6.308], [7.348, 2.267, 14.965], [1.139, 9.95, 5.722], [6.254, 8.795, 11.998], [3.761, 5.59, 9.62], [8.544, 0.18, 9.033], [5.803, 9.532, 7.24], [6.145, 2.661, 7.779], [0.892, 7.412, 6.46], [7.179, 6.339, 8.467], [5.368, 3.686, 12.234], [1.078, 4.08, 9.186], [7.4, 9.923, 11.746], [2.012, 0.276, 8.697], [4.918, 3.121, 5.464], [3.508, 7.036, 10.236], [10.025, 1.533, 5.62], [1.8, 0.766, 10.175], [0.693, 10.366, 10.995], [7.274, 3.803, 9.734], [3.613, 2.255, 5.974], [5.181, 4.908, 9.157], [8.577, 9.644, 17.662], [2.029, 9.734, 21.95], [9.035, 8.063, 23.08], [0.296, 5.626, 21.471], [2.191, 5.055, 13.83], [9.029, 2.662, 20.801], [6.716, 5.084, 17.966], [9.045, 4.637, 21.977], [3.38, 5.881, 17.516], [5.462, 8.006, 19.34], [7.286, 6.818, 23.208], [9.17, 6.864, 17.527], [7.319, 1.21, 20.712], [5.533, 1.671, 22.654], [2.636, 7.592, 12.929], [8.985, 1.672, 18.906], [3.719, 9.109, 19.742], [0.476, 3.205, 17.235], [2.523, 2.229, 18.73], [3.776, 0.335, 22.487], [7.277, 0.335, 22.498], [5.533, 8.071, 23.073], [0.079, 9.041, 19.612], [4.878, 4.239, 17.995], [8.398, 4.248, 17.3], [3.833, 3.712, 20.534], [3.788, 9.257, 23.79], [3.957, 1.432, 16.68], [9.036, 1.667, 22.67], [0.465, 1.527, 18.277], [8.006, 4.101, 15.159], [3.89, 0.414, 18.732], [3.796, 5.63, 21.47], [3.925, 6.473, 19.526], [2.035, 1.671, 22.652], [7.224, 6.364, 19.492], [2.024, 7.164, 21.273], [7.554, 7.489, 13.184], [3.734, 1.172, 20.667], [2.972, 4.144, 16.342], [5.55, 9.816, 18.18], [2.069, 2.783, 20.869], [5.546, 4.643, 21.967], [5.512, 6.966, 17.563], [0.275, 0.333, 22.497], [5.526, 7.163, 21.267], [3.785, 6.816, 23.21], [1.523, 2.238, 14.363], [0.281, 9.253, 23.798], [0.121, 8.802, 16.078], [7.245, 0.336, 18.837], [7.275, 9.256, 23.798], [1.968, 5.029, 18.559], [2.045, 4.641, 21.968], [0.286, 6.812, 23.217], [7.285, 3.77, 20.236], [7.301, 5.627, 21.47], [0.202, 3.77, 20.16], [5.586, 1.724, 18.96], [9.092, 7.04, 14.468], [5.535, 9.736, 21.938], [1.258, 3.999, 15.154], [1.904, 10.254, 18.178], [0.05, 5.027, 18.034], [9.01, 7.911, 19.266], [5.551, 2.72, 20.841], [2.032, 8.066, 23.078], [6.513, 7.968, 14.733], [0.117, 6.43, 19.594], [0.43, 1.335, 20.619], [9.038, 7.16, 21.272], [9.029, 9.73, 21.952], [1.865, 8.252, 19.554], [9.963, 7.097, 15.95], [0.029, 6.128, 13.052], [1.849, 9.159, 16.737], [0.646, 5.822, 16.261], [7.309, 9.024, 19.795], [0.984, 0.531, 12.486], [2.181, 7.671, 17.66], [1.023, 6.023, 11.079], [3.382, 6.317, 13.842], [2.098, 7.448, 11.261], [5.011, 6.131, 13.134], [3.632, 3.024, 17.476], [9.821, 4.128, 14.596], [7.194, 0.607, 12.886], [3.9, 6.61, 15.544], [5.635, 6.893, 15.728], [6.548, 5.376, 15.96], [4.237, 9.108, 12.673]]}, "structure_after_r2SCAN": {"cell_angstrom": [10.5, 10.5, 29.0], "elements": "Si O Si O O O O Si Si Si O Si Si O O O O O Si O O O Si Si O O Si O O Si Si O Si O O O O O Si O O Si O O O O O Si Si O O O O Si Si O O O O O O Si Si O O O O Si O Si O O O Hf Hf O Hf Hf O Hf Hf O O O O O O O O O Hf Hf Hf O O O O O O O Hf Hf Hf Hf O O O O Hf O O O Hf O O Hf O O O O O Hf O O O O O Hf O O O O Hf O Hf Hf Hf Hf O O O O O Hf Al Ag Al O O O O O Al Al O Al O O O Al O Ag", "tags": "111110010000110110011101010101100001001110000101001011000001110010111011222111211211211111222111121211121212111112122212112122121112111112111221111111111111111111", "positions_angstrom": [[7.582, 5.403, 9.826], [7.289, 5.209, 13.369], [4.016, 3.27, 11.305], [3.331, 0.716, 13.832], [7.335, 0.228, 10.149], [4.228, 0.771, 6.148], [3.615, 0.023, 8.503], [0.214, 5.339, 9.842], [8.544, 1.323, 6.264], [1.654, 8.799, 6.769], [7.317, 7.693, 6.246], [6.32, 3.353, 6.301], [5.987, 5.175, 12.411], [4.768, 2.515, 10.06], [10.498, 6.438, 8.69], [6.735, 6.013, 11.138], [9.138, 5.223, 10.305], [3.289, 8.769, 6.6], [4.272, 9.977, 7.118], [3.258, 9.764, 15.898], [10.277, 0.967, 16.394], [8.509, 9.132, 12.198], [1.027, 1.058, 5.98], [5.779, 3.414, 9.165], [3.034, 5.487, 8.165], [5.62, 0.416, 15.028], [7.544, 6.204, 6.888], [1.017, 8.873, 11.0], [8.376, 9.32, 8.129], [7.026, 0.91, 14.353], [9.292, 10.25, 16.121], [3.107, 3.1, 7.275], [0.102, 6.146, 7.11], [7.594, 2.522, 5.716], [7.888, 10.376, 5.849], [8.263, 10.486, 14.92], [9.104, 5.886, 6.581], [1.35, 9.315, 8.31], [2.081, 1.524, 13.119], [9.816, 0.19, 10.072], [2.909, 2.407, 12.044], [2.081, 4.222, 7.81], [1.308, 1.248, 7.585], [0.946, 4.78, 6.802], [2.177, 1.953, 5.202], [3.32, 4.62, 10.775], [8.712, 1.345, 7.909], [4.029, 0.543, 15.287], [7.343, 9.203, 6.849], [6.665, 4.953, 6.308], [7.251, 2.429, 14.872], [1.139, 9.95, 5.722], [6.143, 8.927, 11.847], [3.77, 5.66, 9.59], [8.544, 0.18, 9.033], [5.803, 9.532, 7.24], [6.145, 2.661, 7.779], [0.892, 7.412, 6.46], [7.179, 6.339, 8.467], [5.307, 3.73, 12.228], [1.08, 4.074, 9.188], [7.278, 10.072, 11.655], [2.012, 0.276, 8.697], [4.918, 3.121, 5.464], [3.477, 7.123, 10.156], [10.025, 1.533, 5.62], [1.78, 0.767, 10.172], [0.645, 10.406, 10.988], [7.232, 3.807, 9.764], [3.613, 2.255, 5.974], [5.179, 4.94, 9.135], [8.415, 9.914, 17.466], [1.84, 10.057, 21.741], [8.846, 8.385, 22.871], [0.107, 5.949, 21.263], [2.111, 5.133, 13.702], [8.835, 2.971, 20.591], [6.577, 5.344, 17.829], [8.856, 4.959, 21.768], [3.195, 6.112, 17.36], [5.295, 8.295, 19.128], [7.097, 7.14, 22.999], [9.006, 7.141, 17.309], [7.122, 1.531, 20.503], [5.345, 1.993, 22.446], [2.564, 7.684, 12.833], [8.813, 1.952, 18.718], [3.537, 9.376, 19.553], [0.319, 3.459, 17.094], [2.372, 2.486, 18.538], [3.588, 0.658, 22.278], [7.089, 0.657, 22.29], [5.344, 8.394, 22.865], [-0.114, 9.345, 19.418], [4.744, 4.503, 17.882], [8.287, 4.512, 17.215], [3.64, 4.009, 20.366], [3.599, 9.58, 23.581], [3.834, 1.669, 16.505], [8.847, 1.989, 22.461], [0.298, 1.775, 18.097], [7.909, 4.259, 15.079], [3.705, 0.66, 18.54], [3.607, 5.952, 21.261], [3.765, 6.758, 19.331], [1.846, 1.993, 22.443], [7.067, 6.689, 19.305], [1.836, 7.486, 21.064], [7.409, 7.626, 13.019], [3.567, 1.458, 20.461], [2.823, 4.36, 16.25], [5.382, 10.091, 18.002], [1.881, 3.104, 20.658], [5.357, 4.966, 21.758], [5.383, 7.225, 17.384], [0.086, 0.655, 22.288], [5.338, 7.486, 21.059], [3.597, 7.138, 23.002], [1.439, 2.344, 14.32], [0.092, 9.575, 23.59], [-0.016, 9.043, 15.896], [7.072, 0.624, 18.636], [7.086, 9.578, 23.59], [1.786, 5.318, 18.455], [1.856, 4.963, 21.76], [0.097, 7.134, 23.008], [7.092, 4.089, 20.011], [7.112, 5.95, 21.261], [0.01, 4.074, 19.988], [5.393, 2.012, 18.75], [8.971, 7.201, 14.288], [5.346, 10.058, 21.729], [1.141, 4.14, 15.03], [1.721, 10.499, 17.99], [-0.118, 5.298, 17.851], [8.826, 8.21, 19.04], [5.355, 3.024, 20.624], [1.843, 8.389, 22.87], [6.391, 8.131, 14.572], [-0.086, 6.734, 19.389], [0.251, 1.632, 20.411], [8.85, 7.482, 21.063], [8.84, 10.053, 21.744], [1.67, 8.542, 19.336], [9.842, 7.325, 15.756], [-0.111, 6.276, 12.905], [1.702, 9.405, 16.543], [0.531, 6.056, 16.094], [7.142, 9.342, 19.609], [0.9, 0.61, 12.463], [2.008, 7.922, 17.466], [1.002, 6.054, 11.044], [3.292, 6.396, 13.71], [2.05, 7.502, 11.168], [4.944, 6.205, 13.047], [3.56, 3.249, 17.335], [9.711, 4.288, 14.492], [7.01, 0.789, 12.744], [3.77, 6.78, 15.397], [5.502, 7.072, 15.566], [6.411, 5.553, 15.831], [4.121, 9.21, 12.5]]}, "run_times": ["melt and quench of 2 cells with the learned potential PET-MAD, 64 runs (162 atoms): 2,179 to 6,500 s each on 4 vCPUs (AMD EPYC, Intel Xeon).", "r²SCAN relaxation, 127 runs (162 atoms): 92 to 948 s each on 16 vCPUs (AMD EPYC, Intel Xeon).", "HSE06 single point, 4 runs (162 atoms): 328 to 1,134 s each on 16 vCPUs (AMD EPYC, Intel Xeon)."]}